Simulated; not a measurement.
{"formula": "PdS2O6F2", "space_group": "P-3", "property": "lattice thermal conductivity", "of": {"temperature_K": 600}, "method": {"name": "the phonons' Boltzmann equation with three-phonon, four-phonon and isotope scattering but none by spins, and wave-like tunnelling between branches, on forces from r²SCAN+rVV10", "program": "The DFT code, phono3py 4.13 and FourPhonon 1.3, with our own scripts for the force constants", "known_error": "In our tests near 300 K, some in PBEsol, crystals that were too anharmonic for this method or had imaginary modes came out at 0.3 to 4 times the measured value."}, "notes": ["The crystal is taken as perfectly ordered, and any mixing of its elements on one kind of site, as in a solid solution, would usually lower the conductivity, and greatly if their masses differ widely.", "The forces are those of the ferromagnetic state that was calculated, at 0 K. Heat that the spins carry is left out, and so is their scattering of phonons. That scattering would lower the lattice's part, above all where the spins are disordered. In our test at 300 K, MnF₂, MnO and MnTe, and NiO and Fe₂O₃ with a U, came out at 0.7 to 1.4 times their measured conductivities, but Cr₂O₃ at 3.4 times.", "Wavevectors q are in the reciprocal axes of the conventional cell.", "The remaining notes are on the crystal's structure and ground state.", "Without a U, the gap in r²SCAN+rVV10 of a compound with moments on an open d shell can be several times too narrow.", "r²SCAN+rVV10 can choose the wrong magnetic order, or give one to a crystal that really has none."], "caution": "Some of these results are doubtful; see the notes after them.", "values": {"conductivity_W_per_m_K": null}, "structure": {"cell": {"a": 4.985, "c": 6.909}, "sites": [["Pd", "1a", 0, 0, 0], ["S", "2d", "1/3", "2/3", 0.238], ["O", "6g", 0.0536, 0.3806, 0.189], ["F", "2d", "1/3", "2/3", 0.4635]], "relaxed_in": "r²SCAN+rVV10", "starting_structure": "a calculated one from the Alexandria database"}, "ground_state": {"method": "r²SCAN+rVV10", "program": "dft", "energy_above_hull_meV_per_atom": 0, "magnetic_order": "ferromagnetic", "kind_of_order_is_decided_in_this_method": false}, "notes_on_the_results": {"notes": ["The conductivity isn't settled, since the calculation gives its phonons a mean width of 16.3% of their frequencies, counting none as over 100%, which is too wide for the method, whose limit is 8%. That width may be the method's error, since the crystal has stiff bonds, with phonons up to 1308 cm⁻¹, and where such bonds swing, as in a molecular ion, this method can overstate four-phonon scattering. Without four-phonon scattering, whose calculated rates are unsure once they are so high, the mean width would be 4.4%. The fitted force constants give no imaginary phonon.", "Much of the heat would pass by tunnelling between modes, which this method overestimates in a crystal of weakly bound layers, chains or molecules. The solution itself came to 0.94 W/(m K), as a mean over directions. That and the figures below may be far off, and count as no values. In our tests, crystals that were too anharmonic mostly came out at 0.4 to 0.9 times their measured conductivities, but CuI at 4 times. The force constants were fitted to the forces in 128 randomly displaced supercells, with Born charges found by perturbation theory with PBEsol+U, on the crystal as relaxed in that, with a U of 3.5 eV on Pd.", "By direction, the solution came to 1.09 W/(m K) in the plane of a and b, and 0.64 along c. The lowest isn't settled, since much of it is tunnelling between modes, which this method overestimates across weakly bound layers or chains.", "The heat capacity is 2.63 MJ/(m³ K). In displacements as large as classical thermal motion's, the cubic forces are 18% of the harmonic ones. The strongest bonds set that figure, which says little of a loosely held atom. Over all the modes, most of which carry little heat, the phonons' widths are on average 16.3% of their frequencies, and would be 4.4% without four-phonon scattering. Four-phonon collisions make 49% of the scattering of those that carry the heat.", "Half of the heat is carried by phonons below 37 cm⁻¹, and nine tenths below 179, in a spectrum that reaches 1308 and whose widest gap runs from 845 to 1058. Half is carried by free paths of over 5.6 nm, in modes that hold 0.56% of the heat capacity. Half is carried by phonons that are faster than 2.2 km/s, and half by those that live longer than 2.1 ps. These medians follow whichever modes still carry the heat, so more scattering can raise them.", "By frequency, in steps of 50 cm⁻¹ from zero, the shares of the heat are 63, 23, 3, 3, 1, 2, 0, 0 and 0%, with 5% above 450. By branch, counted from the lowest at each wavevector, the first 6 carry 21, 36, 28, 0, 0 and 0%, and the other 27 together 14%.", "These are the 8 modes with the largest shares of the heat on this mesh of 847 wavevectors, each with its number of equivalent wavevectors, its frequency, speed and lifetime, and their joint share: branch 2 at q = (1/11, 0, 0), ×6, 17 cm⁻¹, 2.7 km/s, 15 ps, 8.6%; branch 3 at q = (1/11, 0, 0), ×6, 28 cm⁻¹, 4.0 km/s, 4.4 ps, 5.4%; branch 1 at q = (1/11, 0, 1/7), ×6, 20 cm⁻¹, 2.3 km/s, 9.4 ps, 3.4%; branch 1 at q = (1/11, 0, 0), ×6, 15 cm⁻¹, 2.4 km/s, 7.7 ps, 3.3%; branch 2 at q = (0, 1/11, 1/7), ×6, 19 cm⁻¹, 1.8 km/s, 13 ps, 3.0%; branch 3 at q = (1/11, 0, 1/7), ×6, 31 cm⁻¹, 2.9 km/s, 4.3 ps, 2.4%; branch 1 at q = (0, 1/11, 1/7), ×6, 16 cm⁻¹, 1.8 km/s, 11 ps, 2.3%; branch 3 at q = (0, 0, 1/7), ×2, 21 cm⁻¹, 2.9 km/s, 10 ps, 2.3%. The modes nearest Γ also stand for the longer waves that the mesh misses, so their shares, and those of the lowest frequencies, depend on the mesh. The four-phonon rates are sampled at random, so the lifetime and share of a mode that is scattered mostly that way can be far off.", "It would be 74% higher without four-phonon scattering, the same with one isotope of each element, and the same by relaxation times, which treat every collision as resisting the flow. Tunnelling between modes gives 50% of it, or 0.48 W/(m K), which is left out of the shares of the heat above. Our own correction for the longest sound waves, which phono3py's mesh samples poorly, gives 7% of the conductivity. In grains of 100 nm, whose walls scatter every phonon, it is 0.89 W/(m K), or 95% as much. That includes 0.48 W/(m K) of tunnelling, which was calculated again with the walls' scattering added to the modes' widths. Of the heat in those grains, tunnelling aside, half is carried below 42 cm⁻¹ and nine tenths below 195, and the lowest three branches carry 83%. Tunnelling isn't calculated again for the mean values without four-phonon scattering and with one isotope of each element, but is held at 0.48 W/(m K).", "By the fitted force constants, the lowest optical mode at Γ is 94 cm⁻¹, with 53% of its kinetic energy on O and 38% on F; and the lowest mode of the waves that double the cell, at A, is 32 cm⁻¹, moving the atoms mostly perpendicular to c, with 38% of its kinetic energy on O, 35% on Pd and 21% on S. Under 40 cm⁻¹ the fit can be off by tens of cm⁻¹, and can hide a weak instability. A mode can be low because its atoms are heavy, so these shares needn't show which atom is held most loosely.", "At 600 K its phonons are strongly damped. Heat then also shifts their frequencies, which is left out, and can change the value by a third or more. The widths and the four-phonon share may be too high, and the conductivity too low, since the crystal has stiff bonds, with phonons up to 1308 cm⁻¹, and where such bonds swing, as in a molecular ion, this method can overstate four-phonon scattering.", "A separate calculation of its harmonic spectrum, by frozen waves, found no imaginary mode at its own wavevectors.", "The remaining notes are on the crystal's structure and ground state.", "The magnetic order is undecided, since the lowest states are too close to rank with confidence."]}, "run_times": {"this_property": ["Drawing of randomly displaced supercells: 2 s on 4 vCPUs (AMD EPYC).", "r²SCAN+rVV10 single point, 132 runs (spin-polarised): from 7 s (33 atoms, 16 k-points) to 24 s (55 atoms, 16 k-points) on 16 vCPUs (AMD EPYC), summing to 29 min.", "PBEsol+U single point (11 atoms, 72 k-points, spin-polarised): 8 s on 4 vCPUs (AMD EPYC).", "PBEsol+U relaxation, 2 runs (11 atoms, spin-polarised): 11 s (75 k-points, 2 steps) and 28 s (72 k-points, 14 steps) on 4 vCPUs (AMD EPYC).", "PBEsol+U relaxation (11 atoms, 288 k-points, spin-polarised, 2 steps): 11 s on 16 vCPUs (AMD EPYC).", "PBEsol+U single point with band energies, 3 runs (11 atoms, 288 k-points, spin-polarised): from 8 s (bands at 52 k-points) to 11 s (bands at 21 k-points) on 16 vCPUs (AMD EPYC), summing to 28 s.", "PBEsol+U DFPT permittivity and Born charges with their ground state (11 atoms, 81 k-points, further k-points of its own for the field's response, spin-polarised): 18 s on 16 vCPUs (AMD EPYC).", "phono3py and FourPhonon, phonon Boltzmann transport with three-phonon scattering and randomly sampled four-phonon processes, after a fit of force constants to given forces (11 atoms, 847 three-phonon q-points): 3.5 min on 16 vCPUs (AMD EPYC).", "Together these used 8.9 vCPU-hours."]}}